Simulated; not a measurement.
{"what": "Modifying a surface, as before an etch: added HBr, on bare hexagonal La₂O₃(0001)", "coverage": "9 HBr molecules in the cell, which is 7.5 per nm², or 1 for each (1×1) cell of the unreconstructed face", "series": "The coverage changes, through 1, 2, 4, 7, 9 and 14 in the cell.", "method": "Plane-wave PAW DFT in our DFT code, with a smooth cutoff centred on 570 eV, a Γ-centred 2×2 mesh, a dipole correction, and Gaussian smearing of 0.02 eV, extrapolated to zero. Slabs and gases were relaxed in r²SCAN+rVV10. RPBE, rev-vdW-DF2 and HSE06 are single points on the r²SCAN+rVV10 structures and lattice, and of those only rev-vdW-DF2 has dispersion. The cell keeps the untreated lattice, so a modified layer can be strained. Energies have no zero-point, thermal or spin–orbit terms, and none is a barrier. Each slab's energy had a search for lower electronic states, spin-polarised ones included (a lighter one in HSE06). Each gas is the lowest of a few shapes, in each functional's own lowest spin, which needn't be the measured ground state.", "starting_surface": "La₃₆O₅₄, over 120.3 Å². The slab was cut from the bulk crystal, with 2 layers of five planes, of which the lowest is held. Its back is bare and relaxed.", "search": "Basin hopping with short anneals, on the learned potentials PET-MAD-XS and PET-MAD-S (1.6), which have no spin, tried 31,428 structures, with the added atoms on the surface, in its bonds and beneath it. From the lowest, 200 more were tried on another learned potential. The lowest structures at a neighbouring coverage (after a further search) and with other added elements were also tried here, first on a learned potential. The structure shown was missed by this coverage's own search, and found by a further search from a neighbouring coverage's lowest. The surface's own atoms could move, but none was added or lost. A structure didn't count if a molecule had come off (but for a hydride that hydrogen bonds hold), if two like added atoms had bonded, if one lay among the held atoms, or if it stood over 6 Å above the starting top. DFT calculated 24 of them and relaxed 20, with PET-MAD-S choosing the optimiser's steps. The lowest in this cell needn't be the real surface's form, nor one that it can reach.", "known_errors": "This surface's values haven't been checked against measurements. On elemental metals, r²SCAN+rVV10 overbound 14 measured adatoms by a mean 12% of their bonds (0.41 eV), and RPBE erred by 5%. Against nine measured enthalpies of reactions among main-group gases, the bare electronic energies were off by a mean 2% (0.16 eV) in r²SCAN+rVV10, 8% in RPBE, 5% in rev-vdW-DF2 and 2% in HSE06. Against four of tungsten's fluorides, which also lack spin–orbit coupling, r²SCAN+rVV10 overbound by a mean 7% (0.9 eV). Removal energies haven't been checked against measurements, and aren't etch rates. They can jump by several eV between coverages, with how well the hole heals. Of about 1,600 whose remaining atoms another calculation also reached, a fifth were over 10% lower with the rest in its lowest known form. RPBE's removal energies can be far below the others'. In one test each on Si, TiN and HfO₂, relaxing the slabs in RPBE at its own volume raised them by 1, 5 and 19% (up to 0.65 eV), which closed under a fifth of that difference. A second search, twice as hard and from another seed, ended over 0.05 eV a cell above or below the first in 3 of 78 plain overlayers, and in 33 of 76 rebuilt layers. Those 33 differed by a median 3% of the mean reaction energy (0.04 eV), and four by over 10%. On the same structures and one k-point, VASP differed from our DFT code by a mean 0.7% in both 173 reaction energies (0.01 eV) and 100 removal energies (0.03 eV). Lower structures can still have been missed. A rebuilt layer's shift of levels depends on the structure that its search ended in, which all the methods share. In 76 such layers a second search moved it by a mean 22% (0.24 eV) in r²SCAN+rVV10, and by up to 2 eV, with a change of sign. It moved 78 plain overlayers' shifts by a mean 4%, and seven of those by 0.05 to 0.5 eV.", "lowest_structure_in_r²SCAN+rVV10": "Back bonds broken in the cell: 35. Added atoms that lie beneath a neighbour, other than H on N, O or a halogen: 4. Atoms other than H, N, O, S and halogens that lie over 1.2 Å from the starting places that they best match: 9 La (up to 4.6 Å; 5 lifted by over 1.5 Å, and at most 3.5). With so many moved, another matching of the atoms could give far fewer broken and new bonds. Still whole: 0 of the 9 HBr. New bonds among the surface's own atoms: 11 La–O.", "reaction_energies_eV (negative is downhill)": [{"reaction": "HBr(g) → HBr(surface, split or whole)", "mean_from_the_starting_surface": {"r²SCAN+rVV10": -2.3, "RPBE": -1.76, "rev-vdW-DF2": -2.04, "HSE06": -2.2}, "methods_on_its_sign": "they agree", "mean_from_7_to_9_in_the_cell": {"r²SCAN+rVV10": -2.16, "RPBE": -1.81, "rev-vdW-DF2": -1.92, "HSE06": -2.04}}], "taking_off_an_atom": {"about": "The energy to take one atom of the surface into the gas, alone or with ligands from within 5 Å. PET-MAD-S ranked up to 12 unlike atoms that have enough within that reach, mostly with only their own and the nearest others, and DFT relaxed what the easiest of those left behind. That had no further search, so each value is an upper bound on its reaction's energy in this cell. A lone atom was taken from a modified site. Bonds and moves are net changes, since a like atom can drop into the hole. Only these products were tried.", "from_this_surface": [{"leaves_as": "LaBr₃(g)", "its_unpaired_electrons_in_r²SCAN+rVV10": 0, "energy_eV": {"r²SCAN+rVV10": 7.16, "RPBE": 4.41, "rev-vdW-DF2": 6.52, "HSE06": 5.84}, "methods_on_the_sign": "they agree", "bonds_cut": {"La–O": 5, "La–Br": 7}, "net_bonds_gained_by_the_rest": {"La–O": 4}, "its_ligands": "It had 1 of its 3 ligands, and took 2 from other atoms.", "atoms_tried": 5, "largest_move_of_the_rest_Å": 4.12}, {"leaves_as": "H₂O(g)", "its_unpaired_electrons_in_r²SCAN+rVV10": 0, "energy_eV": {"r²SCAN+rVV10": 1.66, "RPBE": 1.01, "rev-vdW-DF2": 1.48, "HSE06": 1.4}, "methods_on_the_sign": "they agree", "bonds_cut": {"La–O": 2, "O–H": 1}, "its_ligands": "It had 1 of its 2 ligands, and took 1 from other atoms.", "atoms_tried": 10, "largest_move_of_the_rest_Å": 1.82}]}, "the_modified_layer": {"about": "All in r²SCAN+rVV10, as means over each group. For the surface's own atoms, two numbers are the values before and after the modification. Bonds are judged by distance. A back bond joins two of the starting surface's atoms, other than H and terminal groups, and counts as broken once it's 25% longer or another atom has gone into it. ICOHP (more negative for a stronger covalent bond, and not a bond energy) and the bond order ICOBI come from our DFT code's own, still provisional projection, and compare only between bonds of the same elements. Bader's charges are left out where their basins are in doubt. Löwdin's depend on the projection, and show only trends. An H on an anion can lie near enough to La to count as bonded to it, here and in the removals, which is only a contact.", "added_atoms": [{"atoms": "3 Br, bonded to 4 La, with at least one of those over 0.6 Å above it", "height_over_those_Å": 1.1, "Bader_charge_e": -0.77, "Löwdin_charge_e": -0.29, "Br–La": {"length_Å": 3.311, "range_Å": [3.17, 3.55], "ICOHP_eV": -1.5, "ICOBI": 0.23}}, {"atoms": "3 Br, bonded to 2 La", "height_over_those_Å": 1.73, "Bader_charge_e": -0.76, "Löwdin_charge_e": -0.43, "Br–La": {"length_Å": 3.136, "range_Å": [2.99, 3.41], "ICOHP_eV": -2.36, "ICOBI": 0.42}}, {"atoms": "2 Br, bonded to 3 La", "height_over_those_Å": 2.25, "Bader_charge_e": -0.76, "Löwdin_charge_e": -0.32, "Br–La": {"length_Å": 3.228, "range_Å": [3.12, 3.36], "ICOHP_eV": -1.74, "ICOBI": 0.27}}, {"atoms": "1 Br, bonded to 3 La, with at least one of those over 0.6 Å above it", "height_over_those_Å": 0.56, "Bader_charge_e": -0.79, "Löwdin_charge_e": -0.45, "Br–La": {"length_Å": 3.35, "range_Å": [3.24, 3.46], "ICOHP_eV": -1.61, "ICOBI": 0.28}}, {"atoms": "9 H, bonded to 1 O", "height_over_those_Å": 0.22, "Bader_charge_e": 0.57, "Löwdin_charge_e": 0.38, "H–O": {"length_Å": 0.966, "ICOHP_eV": -9.32, "ICOBI": 0.8}}], "lowest_and_highest_added_atom_over_the_starting_top_Å": [-1.37, 4.83], "mean_distance_to_the_nearest_like_added_atom_Å": {"H": 3.1, "Br": 4.15}, "the_surface's_atoms": [{"atoms": "3 La, bonded to 1 Br of the added atoms", "rise_Å": 0.19, "Bader_charge_e": [2.08, 2.11], "change_of_Löwdin_charge_e": -0.02, "back_bonds_an_atom": {"before": 6.7, "kept": 5.3, "broken": 1.3, "new": {"O": 0.7}}, "kept_back_bonds": {"to": "O", "length_Å": [2.478, 2.427], "ICOHP_eV": [-3.41, -3.54], "ICOBI": [0.49, 0.495]}}, {"atoms": "2 lifted La, bonded to 1 Br of the added atoms", "rise_Å": 3.22, "Bader_charge_e": [2.09, 2.21], "change_of_Löwdin_charge_e": 0.11, "back_bonds_an_atom": {"before": 6.0, "kept": 4.0, "broken": 2.0, "new": {"O": 1.0}}, "kept_back_bonds": {"to": "O", "length_Å": [2.534, 2.455], "ICOHP_eV": [-3.24, -3.3], "ICOBI": [0.497, 0.473]}}, {"atoms": "6 La, bonded to 2 Br of the added atoms", "rise_Å": 0.1, "Bader_charge_e": [2.08, 2.07], "change_of_Löwdin_charge_e": -0.07, "back_bonds_an_atom": {"before": 6.8, "kept": 4.7, "broken": 2.2, "new": {"O": 0.2}}, "kept_back_bonds": {"to": "O", "length_Å": [2.45, 2.383], "ICOHP_eV": [-3.51, -3.89], "ICOBI": [0.494, 0.549]}}, {"atoms": "2 lifted La, bonded to 2 Br of the added atoms", "rise_Å": 2.89, "Bader_charge_e": [2.09, 2.19], "change_of_Löwdin_charge_e": 0.06, "back_bonds_an_atom": {"before": 6.0, "kept": 4.0, "broken": 2.0, "new": {"O": 1.0}}, "kept_back_bonds": {"to": "O", "length_Å": [2.535, 2.437], "ICOHP_eV": [-3.24, -3.61], "ICOBI": [0.497, 0.517]}}, {"atoms": "1 La, bonded to 3 Br of the added atoms", "rise_Å": -0.01, "Bader_charge_e": [2.08, 2.04], "change_of_Löwdin_charge_e": -0.07, "back_bonds_an_atom": {"before": 7.0, "kept": 4.0, "broken": 3.0}, "kept_back_bonds": {"to": "O", "length_Å": [2.381, 2.325], "ICOHP_eV": [-3.84, -4.51], "ICOBI": [0.53, 0.662]}}, {"atoms": "1 lifted La, bonded to 3 Br of the added atoms", "rise_Å": 2.62, "Bader_charge_e": [2.09, 2.07], "change_of_Löwdin_charge_e": -0.1, "back_bonds_an_atom": {"before": 6.0, "kept": 2.0, "broken": 4.0, "new": {"O": 1.0}}, "kept_back_bonds": {"to": "O", "length_Å": [2.348, 2.219], "ICOHP_eV": [-4.56, -5.66], "ICOBI": [0.678, 0.831]}}, {"atoms": "2 O, bonded to 1 H of the added atoms", "rise_Å": 1.36, "Bader_charge_e": [-1.38, -1.31], "change_of_Löwdin_charge_e": -0.03, "back_bonds_an_atom": {"before": 3.0, "kept": 2.0, "broken": 1.0, "new": {"La": 1.0}}, "kept_back_bonds": {"to": "La", "length_Å": [2.347, 2.519], "ICOHP_eV": [-4.57, -2.75], "ICOBI": [0.679, 0.378]}}, {"atoms": "7 lifted O, bonded to 1 H of the added atoms", "rise_Å": 4.01, "Bader_charge_e": [-1.41, -1.31], "change_of_Löwdin_charge_e": 0.01, "back_bonds_an_atom": {"before": 5.1, "kept": 1.9, "broken": 3.3, "new": {"La": 0.6}}, "kept_back_bonds": {"to": "La", "length_Å": [2.607, 2.483], "ICOHP_eV": [-2.74, -3.19], "ICOBI": [0.427, 0.446]}}], "broken_back_bonds_in_the_cell": 35}, "levels_eV": {"about": "The edges are the highest filled and lowest empty levels on the mesh, from the vacuum over the top face. The whole slab's are often states of its untreated back, so the upper half's take only levels with a third or more of their weight above about the starting slab's middle, and can jump by 1 eV or more as a level crosses that share. They are a thin slab's, which may be surface states, and aren't the bulk's ionisation energy or electron affinity.", "edges": {"r²SCAN+rVV10": {"before": {"whole_slab": [-5.77, -1.34], "upper_half": [-5.77, -1.35]}, "after": {"whole_slab": [-6.46, -2.13], "upper_half": [-6.47, -2.13]}}, "HSE06": {"before": {"whole_slab": [-6.39, -1.05], "upper_half": [-6.39, -1.05]}, "after": {"whole_slab": [-7.05, -1.82], "upper_half": [-7.07, -1.82]}}}, "rise_of_the_vacuum_level_over_the_held_atoms'_potential": {"r²SCAN+rVV10": 0.7, "RPBE": 0.73, "rev-vdW-DF2": 0.61, "HSE06": 0.69}}, "other_structures": {"others_that_r²SCAN+rVV10_relaxed_to_within_0.01_to_0.2_eV_a_cell": 3, "some_with_other_sites_or_bonds (which needn't be the next lowest)": [{"r²SCAN+rVV10_energy_above_this_one_eV_a_cell": 0.25, "added_atoms": "8 H bonded to 1 O; 5 Br bonded to 3 La; 3 Br bonded to 4 La, with at least one of those over 0.6 Å above it; 1 Br bonded to 2 La; 1 H bonded to 2 La and 1 O. Broken bonds of the surface's own: 28. New ones: 6."}, {"r²SCAN+rVV10_energy_above_this_one_eV_a_cell": 0.57, "added_atoms": "9 Br bonded to 3 La; 9 H bonded to 1 La and 1 O. Broken bonds of the surface's own: 27. New ones: 9."}, {"r²SCAN+rVV10_energy_above_this_one_eV_a_cell": 0.6, "added_atoms": "9 H bonded to 1 O; 6 Br bonded to 3 La; 3 Br bonded to 4 La, with at least one of those over 0.6 Å above it. Broken bonds of the surface's own: 27. New ones: 6."}]}, "structure": {"about": "Relaxed in r²SCAN+rVV10, in Cartesian Å, and without its 45 deepest atoms.", "cell": [[11.786, 0.0, 0.0], [-5.893, 10.207, 0.0], [0.0, 0.0, 30.0]], "added": ["H -0.59 6.11 17.10", "Br -3.99 9.43 17.00", "H 0.29 1.87 16.94", "H -0.07 9.41 16.87", "Br 1.87 4.62 16.75", "H 2.71 1.83 14.55", "H 5.10 1.42 14.40", "Br 8.21 2.66 14.35", "Br 6.07 6.11 14.25", "H 3.90 8.86 13.40", "H -2.77 5.59 13.32", "H -4.29 8.03 13.26", "H -1.12 2.09 12.83", "Br 0.32 0.10 11.03", "Br 7.64 0.07 11.01", "Br 3.87 6.72 10.95", "Br -3.74 6.85 10.92", "Br -1.84 3.55 10.91"], "others": ["O -1.17 6.02 16.34", "O -0.16 1.90 16.09", "O -0.15 9.18 15.94", "La -2.09 7.88 15.20", "La -0.71 4.02 15.02", "La 0.22 0.12 14.57", "La 2.97 5.92 14.28", "O 3.87 9.46 14.16", "La 1.29 9.68 14.09", "O 2.29 1.30 13.86", "O -1.94 5.86 13.75", "O -3.87 8.81 13.67", "O 5.43 1.21 13.51", "O 0.85 4.90 13.48", "O 1.72 7.60 13.41", "O -0.34 2.17 13.39", "O -0.87 8.60 13.30", "O 3.59 4.15 13.18", "La 5.54 3.38 12.29", "La -0.10 6.68 12.23", "La -2.24 10.15 12.17", "La 1.76 3.09 12.16", "O 3.82 2.13 11.36", "O 5.99 3.50 10.02", "O -0.02 6.78 9.92", "O -1.98 9.94 9.90", "O 1.76 3.49 9.88", "La 3.92 2.26 8.95", "La 7.75 2.34 8.71", "La 5.88 5.56 8.71", "La -0.09 9.01 8.71", "La 1.88 5.61 8.71", "La 3.92 9.07 8.67", "La 0.07 2.31 8.65", "La -3.85 9.10 8.65", "La -1.88 5.71 8.65", "O 9.79 1.11 8.15", "O 5.86 7.95 8.12", "O 5.93 1.12 8.07", "O 2.04 7.99 8.07", "O 3.94 4.57 8.06", "O 1.93 1.11 8.03", "O 7.90 4.56 8.03", "O -0.06 4.51 7.94", "O -2.01 7.89 7.94"]}, "run_times": ["r²SCAN+rVV10 relaxation of the starting surface in our DFT code, with other functionals' single points (90 atoms): 2,592 s on 16 vCPUs (Intel Xeon).", "r²SCAN+rVV10 relaxations of a gas in our DFT code, with other functionals' single points, 3 runs (2 to 4 atoms): 69 to 800 s each on 8 vCPUs (AMD EPYC).", "relaxations with the treatment undone, on the learned potential PET-MAD-S (1.6): 24 s on 16 vCPUs (AMD EPYC 9755).", "HSE06 single points in our DFT code, from r²SCAN+rVV10's states, 2 runs (90 to 108 atoms): 48 to 112 s each on one H100.", "basin hopping on the learned potentials PET-MAD-XS and PET-MAD-S (1.6), 6 runs (108 atoms): 2,433 to 5,282 s each on 16 vCPUs (AMD EPYC, Intel Xeon).", "random changes to structures, with no calculation: 6 s on 4 vCPUs (AMD EPYC).", "relaxations with a learned potential, and not DFT, 4 runs (108 atoms): 2 to 13 s each on one shared H100.", "r²SCAN+rVV10 relaxations of a coverage's candidates in our DFT code, with other functionals' single points, 3 runs (108 atoms): 1,402 to 3,921 s each on 16 vCPUs (AMD EPYC, AMD EPYC 9755).", "r²SCAN+rVV10 relaxations of the surfaces that products leave behind, in our DFT code, with other functionals' single points (105 atoms): 3,826 s on 16 vCPUs (AMD EPYC 9755)."]}